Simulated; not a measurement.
{"formula": "Hf2CoIrBi2", "space_group": "Pm", "property": "refractive index and optical absorption", "method": {"name": "r²SCAN by independent particles, moved to HSE06's gap, without excitons, local fields, phonons or spin–orbit coupling", "program": "dft", "known_error": "In our tests on 54 crystals with direct gaps over 1.2 eV, it missed the refractive index measured below the gap by 3% on average, while Abbe numbers were about a quarter too high, and absorption near the edge was often only half the measured."}, "notes": ["If p, d or f levels of Ir and Bi form a band edge, spin–orbit coupling mixes them, which can shrink the spread between polarisations.", "The onsets share the error of HSE06's gap. In our tests on eight compounds of Cr, Fe, Co or Ni without moments, HSE06's gap was always wider than the measured one, by 0.5 to 2.3 eV, about as much as it lay above plain r²SCAN's.", "The remaining notes are on the crystal's structure and ground state.", "r²SCAN puts the magnetic metals Cr, Fe and Co too low in energy beside many of their compounds, so one that has been made can seem unstable, most of all where that element is among its competing phases.", "Without spin–orbit coupling, the gap in r²SCAN of a compound of Pb, Bi or Po can be far wider than the real one, as it is in PbTe and Bi₂Te₃."], "caution": "Some of these results are doubtful; see the notes after them.", "values": {"refractive_index_at_long_wavelengths": 4.17, "electronic_permittivity": 17.4, "refractive_index_at_589_nm": 4.99, "refractive_index_at_589_nm_by_polarisation": {"along b": 4.98, "at 20° from c": 4.99, "at 30° from a": 5.01}, "birefringence_at_long_wavelengths": 0.017, "birefringence_at_589_nm": 0.035, "abbe_number": null, "onset_of_direct_absorption_at_1_per_μm_eV": 0.94, "onset_above_band_gap_eV": 0.1, "onset_of_direct_absorption_at_10_per_μm_eV": 1.9, "direct_absorption_at_589_nm_per_μm": 14, "efficiency_of_an_ideal_solar_cell_0.5_μm_thick_by_direct_absorption_percent": 25.7}, "structure": {"cell": {"a": 7.716, "b": 4.445, "c": 14.752, "beta": 99.87}, "sites": [["Hf", "1a", 0, 0, 0], ["Hf", "1a", 0.2455, 0, 0.7489], ["Hf", "1a", 0.4942, 0, 0.4927], ["Hf", "1a", 0.752, 0, 0.2505], ["Hf", "1b", 0.2485, 0.5, 0.2512], ["Hf", "1b", 0.4964, 0.5, 0.0004], ["Hf", "1b", 0.7483, 0.5, 0.7484], ["Hf", "1b", 0.9981, 0.5, 0.4925], ["Co", "1a", 0.0628, 0, 0.1884], ["Co", "1a", 0.3088, 0, 0.9377], ["Co", "1a", 0.8112, 0, 0.4326], ["Co", "1b", 0.3088, 0.5, 0.4322], ["Ir", "1a", 0.5583, 0, 0.6836], ["Ir", "1b", 0.0594, 0.5, 0.684], ["Ir", "1b", 0.5617, 0.5, 0.1876], ["Ir", "1b", 0.8113, 0.5, 0.9377], ["Bi", "1a", 0.1233, 0, 0.372], ["Bi", "1a", 0.3614, 0, 0.1215], ["Bi", "1a", 0.6107, 0, 0.8754], ["Bi", "1a", 0.869, 0, 0.6139], ["Bi", "1b", 0.1344, 0.5, 0.8771], ["Bi", "1b", 0.3693, 0.5, 0.6142], ["Bi", "1b", 0.6257, 0.5, 0.3785], ["Bi", "1b", 0.887, 0.5, 0.1294]], "relaxed_in": "r²SCAN", "starting_structure": "a calculated one from the Open Quantum Materials Database"}, "ground_state": {"method": "r²SCAN", "program": "dft", "energy_above_hull_meV_per_atom": 13, "magnetic_order": "none"}, "notes_on_the_results": {"notes": ["Every transition is moved up by 0.32 eV, which makes the least direct gap 0.85 eV, as in HSE06. That is also its band gap.", "The transition across r²SCAN's least direct gap, at Γ, is allowed: its Kane energy 2|p|²/m is 2.56 eV, as a mean over polarisations. That is summed over the 2 transitions within about 0.03 eV of the lowest. Another strong transition lies only 0.10 eV higher, and isn't counted.", "Some polarisation reaches 1 per μm at 0.89 eV, and at 0.99 eV all of them do, a spread of 0.09 eV. The first polarisation lies along b and the last nearly perpendicular to the ab plane, 90° apart.", "Up to 8 eV, the mean ε₂, smoothed by 0.1 eV, has peaks of 23 at 2.8 eV and 23 at 3.6 eV.", "Light of 589 nm lies above the direct gap, so the index there is the real part of a complex one, which we haven't tested and which can change fast with the wavelength. The mean index rises by 0.6612 from 656 to 486 nm, for an Abbe number of 6.1, which doesn't count, since the crystal absorbs at or near those wavelengths.", "Sunlight (AM1.5G) offers 52.4 mA/cm² above the band gap of 0.85 eV, of which a film 500 nm thick on a mirror, with no reflection at its front, absorbs 49.9. With only the radiative loss of a perfect absorber with that gap, a film's efficiency would be 25.7%.", "Spin–orbit coupling, which is left out, narrows the least direct gap by 0.08 eV, and may move the onsets by as much.", "The remaining notes are on the crystal's structure and ground state.", "The ground state's band edges weren't searched for again with spin–orbit coupling, so its gap with that may be too wide."]}, "run_times": {"this_property": ["HSE06 single point with band energies (24 atoms, 32 k-points, bands at 3 k-points): 2.4 min on 32 vCPUs (Intel Xeon).", "r²SCAN single point with independent-particle optics (24 atoms, 70 k-points, 407 bands, k·p interpolation between the k-points): 4.2 min on 16 vCPUs (Intel Xeon).", "r²SCAN single point with independent-particle optics (24 atoms, 70 k-points, 1 k-point for the optics, 114 empty bands): 2.8 min on 16 vCPUs (Intel Xeon).", "Together these used 3.1 vCPU-hours."]}}